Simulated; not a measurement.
{"formula": "MgTi3S6", "space_group": "P-3m1", "property": "magnetic ordering temperature, exchange couplings and magnons", "method": {"name": "r²SCAN linear response, with a classical Monte Carlo", "program": "The DFT code and UppASD 6.0.2"}, "notes": ["The spins are turned slightly, with all the electrons free to relax, and the energy is mapped on E = −Σ J e·e over pairs of unit vectors, so a positive J favours parallel spins.", "The model leaves out anisotropy, which can hold a collinear order against a small gain.", "The Curie–Weiss temperature is much rougher than an ordering temperature, and can have the wrong sign where couplings compete.", "A coupling's neighbours are the number of such pairs that an atom of its first site has, on average.", "An element's sites are numbered as they come in the structure.", "The remaining notes are on the crystal's structure and ground state.", "Without a U, r²SCAN+rVV10 can turn an insulating sulfide or selenide with moments into a metal, as r²SCAN did GaV₄S₈ in our tests, though most such metals had no gap in HSE06 either.", "r²SCAN+rVV10 can give a metal moments that are too large, or that the real one lacks, and can choose the wrong order."], "caution": "The crystal's structure or ground state is in some doubt; see the notes after the results.", "values": {"curie_temperature_K": null, "mean_field_temperature_K": 518, "curie_weiss_temperature_K": 517, "model_keeps_the_order": false, "magnon_bandwidth_meV": null, "mean_spins_with_what_they_induce_μB": {"Ti2": 0.97}, "chief_couplings": [{"pair": "Ti2–Ti2", "distance_Å": 3.48, "neighbours": 6, "J_meV": 24.7}, {"pair": "Ti2–Ti2", "distance_Å": 6.03, "neighbours": 6, "J_meV": -4.3}, {"pair": "Ti2–Ti2", "distance_Å": 6.96, "neighbours": 6, "J_meV": 2.6}, {"pair": "Ti2–Ti2", "distance_Å": 7.29, "neighbours": 6, "J_meV": 0.27}, {"pair": "Ti2–Ti2", "distance_Å": 12.7, "neighbours": 6, "J_meV": -0.01}]}, "structure": {"cell": {"a": 3.482, "c": 17.579}, "sites": [["Mg", "1a", 0, 0, 0], ["Ti", "1b", 0, 0, 0.5], ["Ti", "2c", 0, 0, 0.182], ["S", "2d", "1/3", "2/3", 0.0886], ["S", "2d", "1/3", "2/3", 0.4215], ["S", "2d", "1/3", "2/3", 0.7454]], "relaxed_in": "r²SCAN+rVV10", "starting_structure": "a calculated one from the Materials Project"}, "ground_state": {"method": "r²SCAN+rVV10", "program": "dft", "energy_above_hull_meV_per_atom": 99, "magnetic_order": "ferromagnetic", "kind_of_order_is_decided_in_this_method": false}, "notes_on_the_results": {"notes": ["In this calculation it is a metal.", "All of one atom's couplings add up to: Ti2 +134 meV. The model fades them out between 12 and 24 Å, and each sum is of the faded ones, though the chief couplings are given whole.", "Cooling periodic samples in UppASD finds nothing that counts as another order, but minimising the model's energy in our own scripts finds a coplanar state, such as a spiral, 0.07 meV per spin below this order. That gain is 0.1% of that state's energy. In that state the Ti2–Ti2 pairs at 12.70 Å that are parallel in this order have a mean cosine of −1.00, and the Ti2–Ti2 pairs at 13.17 Å that are parallel in this order have a mean cosine of −1.00.", "In a classical Monte Carlo (UppASD) a sample that wasn't shaped for the lower state orders at 245 K, against 518 K in mean field. Since that state isn't the collinear order that was calculated, only the mean-field figure, which is nearly the same for both, is given as a value. In one direction its order has next to no stiffness, since its layers or chains are hardly coupled or since couplings cancel, and a lone layer or chain of such spins never quite orders. So the Monte Carlo's figure is only an estimate: the temperature at which the order spreads across the finite sample that was simulated, or across one of its layers. Whether and where the real crystal orders would depend on its anisotropy and on quantum fluctuations, which are left out.", "The response is on a k-mesh of 576 points, with a smearing of 0.1 eV.", "A metal's distant couplings converge slowly. In our test on 142 metals of up to 16 atoms, by the force theorem, a k-mesh 1.5 times as fine, with the couplings faded out by 36 Å, changed the mean-field temperature by a median 1%. It changed those stiffnesses and magnon speeds that we would give as values by a median 3%, and one in ten by over 14%, and it reversed the order's stability against small turns in 9 of the metals.", "The remaining notes are on the crystal's structure and ground state.", "The crystal's relaxation began in space group P3m1 with 10 atoms in the primitive cell, and ended within 0.03 Å of the higher symmetry of space group P-3m1.", "Learned potentials relaxed some other structures of this formula and put them higher, and DFT didn't calculate them, so one may still be lower.", "The magnetic order is undecided, since the lowest states are too close to rank with confidence."]}, "run_times": {"this_property": ["r²SCAN single point (10 atoms, 144 k-points, spin-polarised, light settings): 13 s on 4 vCPUs (Intel Xeon).", "r²SCAN single point with exchange couplings (10 atoms, 576 k-points, spin-polarised): 7.4 min on 8 vCPUs (Intel Xeon).", "UppASD, classical Heisenberg Monte Carlo temperature scan with the model's ground state and spin waves (2 spins and 635 couplings per cell, supercells of some thousands of spins): 12 min on 2 vCPUs (AMD EPYC).", "Together these used 84 vCPU-minutes."]}}